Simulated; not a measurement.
{"property": "binding of a point defect to a dislocation", "host": "ZnS", "host_structure": "zinc-blende", "dislocation": "perfect screw dislocation", "burgers_vector": "1/2⟨110⟩, 3.81 Å long", "line": "⟨110⟩", "form": "shuffle set, in the middle of a six-membered ring (rings as seen along the line)", "defect": "S vacancy", "series": ["Substitutes for S, and its vacancy, at the perfect screw dislocation (shuffle set) in ZnS, by defect", "S vacancy at the dislocations of ZnS, by dislocation"], "definition": "The defect's energy in the perfect crystal less that at its best place found at the core, each over the same cell without it, so that a positive value means attraction. The defect is defined by the atoms added and removed, and may take any shape. The main value has the Fermi level at the middle of each method's own gap, and on each side the charge that HSE06 makes stable there, among those found. The cores' own bands keep their filling.", "cell": "A periodic cell of 576 atoms, 15.2 Å long along the line, has two straight dislocations of opposite sign. Each lies 19 Å from the nearest other, and the cell was strained to cancel its mean stress, except along the line. They were begun undissociated, and the cell is too small for widely split partials. One dislocation takes the defect.", "method": "Plane-wave PAW DFT in our DFT code, at 0 K, with no vibrations or spin–orbit coupling. Every run has a cutoff of 330 eV (the middle of its fade, and below the program's default for many elements) and Gaussian smearing of 0.01 eV. r²SCAN relaxed the structures, at its own lattice. The values in HSE06 and a dielectric-dependent r²SCAN hybrid (18.4% exact exchange, which is 1/ε∞ in r²SCAN) are single points on those. Each supercell's energy follows our DFT code's search for lower electronic states, magnetic ones included. The reference is a perfect supercell of 576 atoms with the same length along the line. Forces are under 0.02 eV/Å, at the k-point (¼, ¼, ¼). Charged cells have Kumagai and Oba's correction, with r²SCAN's static permittivity (a mean of 8.5), and the two cells are aligned by the potential at the atoms farthest from the cores. A charge counts only where our own test finds its carriers bound to the defect, and not spread through the cell or along a core. A carrier that only a hybrid's own relaxation would trap is missed.", "search": "At the core the learned potential PET-MAD made 56 relaxations, from unlike sites and from random leaps. At each charge of the main search another learned potential relaxed 33 starts. In 96 more in all, a neighbour had filled the vacancy. DFT relaxed 43 structures: the lowest of those and some sites picked for their strain or bonding, and at other charges its own lowest and some with a bond opened. The perfect crystal was searched likewise, with 17 in DFT.", "known_errors": "This kind of calculation missed its small check against measurements. In Si, r²SCAN binds neutral O 44% and neutral B 90% more strongly than measured, and neutral Au 53% more weakly, though measurements average over sites. A weaker check of sites, mostly against images of nitride alloys, passed with 9 of 10: in eight cases in GaN, AlN and diamond (four from one experiment) r²SCAN puts the solute on the observed side of the core, as its size alone would, and in GaN it picks the dislocation that gathers more Al, but not the one that gathers more Mg. Binding energies in other hosts, and the charge levels, are unchecked. In 15 repeats, a cell with 1.8 times the atoms changed r²SCAN's binding by 0.025 eV (3%) on average, and by up to 0.08 eV (20%) for a charged dopant in GaAs. In 5, a longer line changed it by 0.016 eV (1%) on average. In 29 random cases, two searches from different seeds, one twice as wide and neither with exchanges of atoms, gave main values within 0.05 eV in 25. For a vacancy and an interstitial in SiC they differed by 0.6 and 0.7 eV (19 and 66%). In 6 cases the energy at some charge differed by over 0.1 eV, so the other charges and the levels are less sure. On 67 bindings in 14 semiconductors, r²SCAN in VASP differed by 0.024 eV (2%) on average, and at most by 0.18 eV (43%), for Cu in InP. That leaves out five in which VASP ended in another spin state, and those in which it gave no value. In 58 tests of r²SCAN, PBEsol and RPBE on small cells, these settings gave forces within 0.5% of those at 600 eV with the default cores.", "doubts": ["Some of these results are doubtful; see the notes after them."], "charge": {"at_the_core": 0, "in_the_perfect_crystal": 0}, "binding_energy_eV": {"r²SCAN": 1.38, "HSE06": 1.18, "dielectric-dependent r²SCAN hybrid": 1.35}, "agreement": "All find attraction. They span 0.20 eV, or 15% of their mean size.", "by_charge": {"+2": {"r²SCAN at the core": "4 Zn + 2 S at 2.86–3.49 Å from the defect's middle, 0.0 μB", "r²SCAN in the perfect crystal": "4 Zn at 2.93–2.94 Å from the defect's middle, 0.0 μB", "binding_eV": {"r²SCAN": 1.27, "HSE06": 1.14}}, "+1": {"r²SCAN at the core": "2 Zn at 1.89–2.60 Å from the defect's middle, 1.0 μB", "r²SCAN in the perfect crystal": "4 Zn at 2.48–2.52 Å from the defect's middle, 1.0 μB", "binding_eV": {"r²SCAN": 1.21}}, "0": {"r²SCAN at the core": "3 Zn at 1.27–2.48 Å from the defect's middle, 0.0 μB", "r²SCAN in the perfect crystal": "3 Zn at 1.82–1.83 Å from the defect's middle, 0.0 μB", "binding_eV": {"r²SCAN": 1.38, "HSE06": 1.18}}, "−1": {"r²SCAN at the core": "2 Zn + 2 S at 0.79–2.52 Å from the defect's middle, 1.0 μB", "r²SCAN in the perfect crystal": "4 Zn at 1.85–1.86 Å from the defect's middle, 1.0 μB", "binding_eV": {"r²SCAN": 1.49}}, "−2": {"r²SCAN at the core": "3 Zn at 1.27–2.60 Å from the defect's middle, 0.0 μB", "r²SCAN in the perfect crystal": "4 Zn at 1.84–1.89 Å from the defect's middle, 0.0 μB", "binding_eV": {"r²SCAN": 1.88, "HSE06": 1.76}}}, "charge_levels": {"about": "Transitions between the charges that count, in eV above the perfect crystal's valence edge, so with no shallow, hydrogen-like ones. HSE06 has only the charges that r²SCAN makes stable, or nearly so, in or near its gap, at the core or in the crystal. The core's are given only within the window in which the clean core stays neutral, as judged by the clean array's bands and by opening a bond to trap two carriers. Here it's narrowed by a deeper trap, which separate runs found by relaxing a guest's charged form without the guest.", "r²SCAN": {"crystal's_gap": 2.71, "in_the_perfect_crystal": {"+2/0": 1.17, "0/−1": 2.52, "−1/−2": 2.56}, "window": [0.12, 2.52], "at_the_core": {"+2/0": 1.11, "0/−2": 2.29}, "binding_eV_with_the_Fermi_level_at_the_window's_ends": [1.27, 1.84]}, "HSE06": {"crystal's_gap": 3.38, "in_the_perfect_crystal": {"+2/0": 1.62, "0/−1": 3.11, "−1/−2": 3.16}, "window": [0.43, 3.19], "at_the_core": {"+2/0": 1.6, "0/−2": 2.84}, "binding_eV_with_the_Fermi_level_at_the_window's_ends": [1.14, 1.76]}}, "by_place": {"about": "r²SCAN's binding at each unlike place that it relaxed, with the charge 0 there and in the perfect crystal. A vacancy that hopped has no volume here.", "columns": ["x from the core's middle (Å)", "y", "the clean site's volume (% over the crystal's)", "nearest atoms", "binding (eV)"], "rows": [[-0.9, -1.5, 0.5, "3 Zn at 1.27–2.48 Å from the defect's middle", 1.38], [1.1, 1.4, 0.3, "3 Zn at 1.22–2.57 Å from the defect's middle", 1.37], [1.1, 1.4, null, "3 Zn at 1.36–2.60 Å from the defect's middle", 1.37], [1.4, -1.1, -2.6, "1 Zn + 2 S at 1.36–2.46 Å from the defect's middle", 0.93], [-2.0, 1.5, 1.0, "2 Zn at 1.62–1.99 Å from the defect's middle", 0.77], [-1.7, 1.6, 1.0, "3 Zn at 1.15–2.47 Å from the defect's middle", 0.73], [1.5, -0.2, null, "1 Zn + 1 S at 1.11–1.37 Å from the defect's middle", 0.11], [-10.9, 7.6, 0.0, "3 Zn at 1.79–1.85 Å from the defect's middle", 0.07, "between the dislocations"]]}, "structures_in_r²SCAN": {"about": "Of the main states. Atoms are given in Å from the middle of the defect, with z along the line, and at the core y normal to {111}. The crystal's nearest neighbours are 2.33 Å apart.", "clean_core": {"period_ang": 3.81, "in_7.62_ang_of_line": {"rings_of_3_4_5_or_7_atoms": {}, "atoms_without_their_four_usual_neighbours": {}}, "shortest_and_longest_bonds_ang": {"Zn–S": [2.28, 2.53]}, "least_and_greatest_bond_angle_deg": [91, 132]}, "at_the_core": {"ang_from_the_core's_middle": 1.7, "clean_site's_Voronoi_volume_percent_over_the_crystal's": 0.5, "clean_site's_neighbours": {"Zn": 4}, "electron's_potential_energy_at_the_clean_site_over_the_far_atoms'_eV": 0.08, "nearest_atoms": "3 Zn at 1.27–2.48 Å from the defect's middle", "ang_off_its_site": 0.2, "host_atoms_that_moved_over_0.3_bonds": 4, "moment_added_to_the_cell_muB": 0.0, "atoms": ["Zn -0.64 0.26 1.07", "Zn 0.21 -2.16 0.50", "Zn 2.07 0.38 1.32", "S -1.11 2.72 0.62", "Zn -1.44 0.87 -2.78", "S 3.33 -0.26 -0.64", "S -3.05 -0.13 1.49", "S 0.32 -0.24 -3.41", "Zn 2.29 0.54 -2.55", "S 1.24 -3.24 -1.35", "S -1.98 -3.17 0.03", "Zn 1.03 3.62 0.13", "S 2.12 2.75 1.95", "S 2.17 2.83 -1.87", "S 0.34 -0.23 4.03", "S -3.38 -0.14 -2.34", "Zn 0.19 -2.52 -3.35"]}, "in_the_perfect_crystal": {"nearest_atoms": "3 Zn at 1.82–1.83 Å from the defect's middle", "ang_off_its_site": 0.0, "host_atoms_that_moved_over_0.3_bonds": 0, "moment_added_to_the_cell_muB": 0.0, "relaxation_volume_from_the_cell's_pressure_ang3": -19.7, "atoms": ["Zn -0.76 0.54 1.56", "Zn 0.07 -1.82 0.12", "Zn 1.74 0.54 0.12", "Zn -1.28 0.90 -2.23", "S -1.06 2.96 1.84", "S -3.14 0.01 1.84", "S 1.04 -2.99 -1.80", "S 3.17 0.01 -1.80", "S -2.08 -2.99 0.00", "S 2.13 2.96 0.01", "S 0.02 -0.01 3.75", "S 1.09 -3.06 1.90", "S 3.25 -0.01 1.90", "S -1.10 3.14 -1.92", "S -3.32 -0.01 -1.92", "S 0.01 0.00 -3.85"]}}, "notes_on_the_results": {"doubts": ["Atoms over two bonds from the defect moved by up to 0.8 Å, so the core has shifted or been rebuilt, and the value holds for one defect in each 15 Å of line."]}, "run_times": ["r²SCAN relaxation of the host alone in the dipole's cell, with a search for lower electronic states, in our DFT code (576 atoms): 40 s on one H100.", "a search of a defect's sites and shapes, with the learned potential PET-MAD, 2 runs (576 atoms): 246 to 316 s each on 16 vCPUs (AMD EPYC 9755).", "r²SCAN relaxation of the defect in the dipole's cell, with a search for lower electronic states, in our DFT code, 43 runs (575 atoms): 41 to 151 s each on one H100.", "relaxations with a learned potential, and not DFT, 16 runs (575 atoms): 4 to 17 s each on one shared H100.", "HSE06 single point of the defect in the dipole's cell, with a search for lower electronic states, in our DFT code, 3 runs (575 atoms): 89 to 93 s each on one H100.", "HSE06 single point of the host alone in the dipole's cell, with a search for lower electronic states, in our DFT code (576 atoms): 89 s on one H100.", "r²SCAN relaxation of carriers that the clean core traps, in the dipole's cell, with a search for lower electronic states, in our DFT code, 2 runs (576 atoms): 45 to 57 s each on one H100.", "dielectric-dependent r²SCAN hybrid single point of the defect in the dipole's cell, with a search for lower electronic states, in our DFT code (575 atoms): 123 s on one H100.", "dielectric-dependent r²SCAN hybrid single point of the host alone in the dipole's cell, with a search for lower electronic states, in our DFT code (576 atoms): 123 s on one H100.", "r²SCAN relaxation of the host alone in the perfect supercell, with a search for lower electronic states, in our DFT code (576 atoms): 36 s on one H100.", "r²SCAN relaxation of the defect in the perfect supercell, with a search for lower electronic states, in our DFT code, 17 runs (575 atoms): 42 to 146 s each on one H100.", "HSE06 single point of the defect in the perfect supercell, with a search for lower electronic states, in our DFT code, 4 runs (575 atoms): 86 to 91 s each on one H100.", "HSE06 single point of the host alone in the perfect supercell, with a search for lower electronic states, in our DFT code (576 atoms): 92 s on one H100.", "dielectric-dependent r²SCAN hybrid single point of the defect in the perfect supercell, with a search for lower electronic states, in our DFT code (575 atoms): 136 s on one H100.", "dielectric-dependent r²SCAN hybrid single point of the host alone in the perfect supercell, with a search for lower electronic states, in our DFT code (576 atoms): 130 s on one H100."]}